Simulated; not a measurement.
{"material": "amorphous Zr₅₃La₂₄Hf₂₃ oxide", "family": "amorphous high-κ oxides", "design": {"base": "Zr", "second": "Hf", "second_percent": 23, "third": "La", "third_percent": 24, "fourth": null, "fourth_percent": 0, "nitrogen": 0}, "nominal_atomic_percent": {"Hf": 7.99, "La": 8.33, "O": 65.28, "Zr": 18.4}, "method": "The learned potential PET-MAD-S 1.6 cooled 6 melts of about 98 atoms (starting temperature 4400 to 4500 K) at 97 to 99 K/ps, with its pressure corrected to DFT's, to 45% of their starting temperature, and then to 300 K in a few ps. r²SCAN+rVV10 then relaxed each glass's atoms and volume at 0 K. Springs kept the hot anions from pairing. So fast a quench leaves more disorder than a real glass has, and the composition may really crystallise or unmix. VASP then calculated the cells in r²SCAN+rVV10 at one k-point, without spin. A cell counts as relaxed if no force is over 0.15 eV/Å. A learned potential proposes how the ions follow a strain or a field, and directions in which it slides are pinned. That can leave one cell's modulus a fifth too high. The moduli are Voigt's averages, an upper bound. Neighbours are counted within 1.32 times the cation's usual distance to its three nearest anions, and their means are over the cations. The mean bond length averages each kind of bond's median. The formation energy is from the elements' crystals and molecules, whose runs had their own cutoff and k-meshes, with no correction. The electrons' responses are plain r²SCAN's. The spectrum is of independent electrons on a finer mesh, with the empty bands raised by HSE06's shift. Tauc's line is fitted where α is 30,000 to 200,000 per cm, and no gap is given where it ends well below the cells' lowest transitions. The index is at 633 nm, from ε∞ in a finite field, with that spectrum's dispersion.", "check_against_measurements": {"summary": "Against measurements on dense films and bulk glasses of oxides and oxynitrides, this method's mean error, and its root-mean-square error in a change, were: density 1% low and 5% (45 cases); Young's modulus 18% low and 21% (29 cases); index 1% high and 3% (34 cases); dielectric constant κ 3% low and 37% (76 cases); Tauc gap 13% low and 23% (31 cases, and 1 with no value). Over amorphous materials of all sorts, they were 1% high and 2% for 50 bond lengths, and 1% high and 13% for 53 coordination numbers. No formation energy or thermal conductivity was compared.", "properties": {"density": {"bar": "met", "least_change_taken_as_resolved": "12%"}, "Young's modulus": {"bar": "missed, with an error in a change of 21% (23% among films), against a bar of 11% and 64% for predicting no change", "least_change_taken_as_resolved": "26%"}, "refractive index": {"bar": "missed, with an error in a change of 4.1% among films, against a bar of 3.5% and 19% for predicting no change", "least_change_taken_as_resolved": "7%"}, "dielectric constant κ": {"bar": "missed, with an error in a change of 37% (45% among films), against a bar of 15% and 90% for predicting no change", "least_change_taken_as_resolved": "57%"}, "Tauc gap": {"bar": "missed, with an error in a change of 23%, against a bar of 9% and 39% for predicting no change", "least_change_taken_as_resolved": "26%"}, "mean bond length": {"bar": "missed, with an error in a change of 2.7% among films, against a bar of 2% and 22% for predicting no change", "least_change_taken_as_resolved": "4%"}, "mean coordination number": {"bar": "missed, with an error in a change of 13% (15% among films), against a bar of 10% and 69% for predicting no change", "least_change_taken_as_resolved": "17%"}}}, "known_limit": "In the comparison with measurements, five of nine films with much La or Zr had a calculated κ of 1.6 to 1.8 times the measured one, though two of LaLuO₃ had a third too little. So a rise in κ that comes from adding either may not be real.", "density_g_per_cm3": {"mean": 6.57, "standard_error": 0.049, "cells": 6}, "youngs_modulus_gpa": {"mean": 129.055, "standard_error": 4.404, "cells": 6}, "refractive_index": {"mean": 2.128, "standard_error": 0.013, "cells": 4}, "static_dielectric_constant": {"mean": 23.322, "standard_error": 1.072, "cells": 4}, "tauc_gap_ev": {"mean": 5.224, "standard_error": 0.061, "cells": 4}, "mean_coordination": {"mean": 6.642, "standard_error": 0.053, "cells": 6}, "mean_bond_length_angstrom": {"mean": 2.227, "standard_error": 0.007, "cells": 6}, "formation_energy_ev_per_atom": {"mean": -3.714, "standard_error": 0.004, "cells": 6}, "reuss_lower_bound_on_youngs_modulus_gpa": 115.653, "neighbours": {"Hf": {"O": {"number": 6.271, "median_distance_angstrom": 2.097}}, "La": {"O": {"number": 7.625, "median_distance_angstrom": 2.521}}, "O": {"Hf": {"number": 0.784, "median_distance_angstrom": 2.097}, "La": {"number": 0.953, "median_distance_angstrom": 2.521}, "Zr": {"number": 1.792, "median_distance_angstrom": 2.128}}, "Zr": {"O": {"number": 6.37, "median_distance_angstrom": 2.128}}}, "spectrum": {"note": "Near and below the gap it includes the defect states that so fast a quench leaves.", "photon_energy_ev": [4.2, 4.7, 5.2, 5.7, 6.2, 6.7, 7.2, 7.7, 8.2], "epsilon_2": [0.0, 0.0, 0.033, 0.43, 1.701, 3.473, 4.825, 5.283, 5.38]}, "notes_on_the_results": {"remarks": ["HSE06's highest filled and lowest empty levels at Γ, which may be a defect's, lie 4.97, 5.18, 5.18, 5.12 eV apart in the cells. It puts the six levels on each side of the gap 1.13 eV further apart, on average, than r²SCAN does.", "Tauc's line is fitted to the cells' mean r²SCAN spectrum of independent electrons, raised by that much, where α is 30,000 to 200,000 cm⁻¹. α first reaches 10,000 cm⁻¹ at 5.35 eV and 100,000 cm⁻¹ at 5.95 eV.", "The cells' own indices are 2.141, 2.158, 2.112, 2.102, and those cells' mean density is 6.569 g/cm³."]}, "run_times": ["melt and quench on the learned potential PET-MAD-S 1.6 (with VASP's single points, to correct its pressure), 6 runs (98 atoms): 8,192 to 9,173 s each on 4 vCPUs (AMD EPYC).", "r²SCAN+rVV10 relaxation in VASP, 6 runs (98 atoms): 389 to 1,915 s each on 16 vCPUs (AMD EPYC).", "r²SCAN response to a field in VASP, 4 runs (98 atoms): 1,600 to 3,733 s each on 16 vCPUs (AMD EPYC, Intel Xeon).", "r²SCAN+rVV10 force constants in VASP, 4 runs (98 atoms): 953 to 1,155 s each on 16 vCPUs (AMD EPYC).", "r²SCAN+rVV10 elastic constants in VASP, 6 runs (98 atoms): 1,165 to 2,178 s each on 16 vCPUs (AMD EPYC, Intel Xeon).", "HSE06 levels in VASP, 4 runs (98 atoms): 415 to 543 s each on 16 vCPUs (AMD EPYC).", "r²SCAN optical spectrum in VASP, 4 runs (98 atoms): 820 to 1,617 s each on 16 vCPUs (AMD EPYC, Intel Xeon)."]}